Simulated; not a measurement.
{"formula": "La2Pt5Al3", "space_group": "Ibam", "property": "Bader charges", "method": {"name": "r²SCAN, with Bader's analysis of the density", "program": "our DFT code", "known_error": "In our tests on over 100 crystals, our DFT code's and VASP's mean charges of an element differed by 0.01 e in the median, and by about 0.3 e at most, in perchlorates, where our DFT code's match a calculation with all the electrons."}, "notes": ["Sites are numbered by element in the order of the structure's list, and are given only where an element's atoms differ by 0.05 e or more.", "A Bader charge is not an oxidation state: in a salt it's usually smaller, and in an alloy it also counts how the atoms share the space.", "Our own script averages the atoms' charges, and gives any maximum of the density on a bond between two like atoms of a non-metal or metalloid to those atoms.", "Electrons between the atoms, as in an electride, count as an atom's unless the density has a maximum there.", "The values leave out spin–orbit coupling."], "values": {"mean_charges_e": {"La": 1.66, "Pt": -1.81, "Al": 1.91}, "charges_of_unlike_sites_e": {"Pt1": -1.91, "Pt2": -1.31, "Pt3": -2.26, "Al1": 1.82, "Al2": 1.95}, "mean_basin_volumes_Å3": {"La": 20.9, "Pt": 26.6, "Al": 6.7}}, "structure": {"cell": {"a": 9.892, "b": 13.325, "c": 5.914}, "sites": [["La", "8j", 0.2623, 0.1362, 0], ["Pt", "4a", 0, 0, 0.25], ["Pt", "8g", 0, 0.2227, 0.25], ["Pt", "8j", 0.1183, 0.3761, 0], ["Al", "4b", 0.5, 0, 0.25], ["Al", "8j", 0.1355, 0.8896, 0]], "relaxed_in": "r²SCAN", "starting_structure": "a calculated one from the Alexandria database"}, "ground_state": {"method": "r²SCAN", "program": "our DFT code", "energy_above_hull_meV_per_atom": 60, "magnetic_order": "none"}, "run_times": {"this_property": ["Our DFT code, r²SCAN single point with Bader charges (20 atoms, 288 k-points): 26 s on 16 vCPUs (Intel Xeon)."]}}